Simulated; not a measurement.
{"formula": "V2MoO6", "space_group": "P4_2/mnm", "property": "magnetic moments under pressure", "method": {"name": "r²SCAN+U (U = 1 eV on V and 2.7 eV on Mo), from cells of slightly less and more volume with the shape and atoms relaxed, at 0 K", "program": "dft", "known_error": "In our tests of r²SCAN on three strongly magnetic metals, the net moment's fall with pressure was within 12% of the measured one in two of them, but three times too small in YFe₂, and in 29 crystals whose d ln m/d ln V was 1 or more, another meta-GGA found no magnetic order in half, and typically differed by a factor of two in the rest."}, "notes": ["The remaining notes are on the crystal's structure and ground state.", "r²SCAN+U can choose the wrong magnetic order, or give one to a crystal that really has none.", "A U can give moments to a compound with one d electron that really has none, as it does the metal SrVO₃, and VO₂, whose ions really pair."], "caution": "Some of these results are doubtful; see the notes after them.", "structure": {"cell": {"a": 4.527, "c": 9.125}, "sites": [["V", "4e", 0, 0, 0.334], ["Mo", "2a", 0, 0, 0], ["O", "4f", 0.304, 0.304, 0], ["O", "8j", 0.2991, 0.2991, 0.3311]], "relaxed_in": "r²SCAN+U (U = 1 eV on V and 2.7 eV on Mo)", "starting_structure": "a guess, made by putting other elements into another crystal's structure, and relaxing or resizing it with learned potentials"}, "values": {"log_moment_slope_with_log_volume": 0.73, "hydrostatic_bulk_modulus_GPa": 252}, "ground_state": {"method": "r²SCAN+U", "program": "dft", "energy_above_hull_meV_per_atom": 11, "magnetic_order": "ferromagnetic"}, "notes_on_the_results": {"notes": ["With 2% less and more volume (steps of 0.02 in ln V), and the shape and atoms relaxed, in the same magnetic order, the pressure changes by +5.26 and −4.80 GPa, which is a bulk modulus of 252 GPa. Each 1% of volume changes a by 0.38% and c by 0.25%.", "The integral of the spin density's size, which is 0.55 μB per atom, changes by −1.41% when squeezed and by +1.50% when stretched, so d ln m/d ln V is 0.73. The net moment doesn't change.", "Its elastic constants didn't settle whether the structure is mechanically stable, and these results are for it with its symmetry kept.", "The remaining notes are on the crystal's structure and ground state.", "The gap depends on the magnetic order: on the k-points of the final runs in r²SCAN+U, an order with opposed spins at +13.8 meV per V or Mo atom has a gap of about 0.3 eV, where the given order has none.", "The crystal comes out as a metal with its U, which suits insulators: a U favours moments, and an order of charges or orbitals that would open a gap can be missed."]}, "run_times": {"this_property": ["r²SCAN+U relaxation in a fixed cell, 6 runs (18 atoms, 486 k-points, spin-polarised): from 54 s (4 steps) to 88 s (5 steps) on 16 vCPUs (AMD EPYC), summing to 6.8 min."]}}